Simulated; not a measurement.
{"material": "amorphous Mg₀.₆La₀.₄O₁.₂ on GaN", "family": "amorphous insulators on GaN and silicon carbide", "design": {"channel": "GaN", "host": "Mg", "guest": "La", "share": 0.4, "nitrogen": 0}, "what": "one periodic stack of amorphous Mg₀.₆La₀.₄O₁.₂ and GaN(0001), with two interfaces", "formula": "Ga120La20Mg30H18N120O69", "method": "Quenched from the melt with the learned potential PET-MAD, and partly relaxed in r²SCAN with the channel's inner planes held. The barriers use this stack's line-up, HSE06 edges for the channel, and dielectric-dependent PBE0 edges for the vibrating glass. The channel is two mirrored halves, whose backs are capped with hydrogen and face each other across a gap.", "check_against_measurements": {"summary": "Barriers for holes were compared with 18 photoemission values from three groups, mostly of simple oxides on GaN. A change of insulator within one group's values was 0.63 eV off, against 1.03 eV for predicting no change, but among the metal oxides alone it was hardly better than predicting no change. Barriers for electrons failed the same check (1.6 eV off, no better than no change), and oxynitrides, the interface's own dipole and the other properties are unchecked.", "properties": {"barrier for holes": {"bar": "missed, with an error in a change of 0.63 eV, where 0.5 was allowed and predicting no change gives 1.03", "least_change_taken_as_resolved": "0.65 eV"}}, "failed": {"barrier for electrons": "an error in a change of 1.63 eV, against a bar of 0.50 and 1.60 for predicting no change"}}, "known_limit": "Against 12 measured cases on GaN and SiC, ten of this method's conduction edges were within about 0.8 eV, as often high as low. MgO's was about 3 eV too low, and that of an oxide of Al and Ti 1.5 eV too high. So a change in the barrier for electrons between insulators was no better than predicting none.", "caveats": ["By our own rule, a cell is partly crystallised if its cations' strongest Bragg peak is over half a perfect crystal's. Glassy ones have 0.15 to 0.4 of it, and some lie between.", "The hybrid's gaps of these glasses can miss those of real films by about 2 eV either way. Silica's is 9.9 eV against a measured 8.9 (Afanas'ev and Stesmans, 2000), and MgO's barriers on GaN are 2.3 eV for holes and 0.1 for electrons, against a measured 1.2 and 2.8 (Supardan and colleagues, 2019)."], "why_null": "On GaN, this method put the conduction edge about 3 eV too low for MgO, and 1.5 eV too high for an oxide of Al and Ti, so it gives no barrier for electrons for insulators like those.", "against_photoemission": "This very pair wasn't compared. In the check's MgO on GaN, the insulator's conduction edge over the channel's valence edge is 2.91 eV below one group's measured value, and the barrier for holes is 1.12 eV above one group's measured value. This design may miss by another amount.", "quench_ps": 13.8, "partly_crystallised": false, "strongest_bragg_peak_of_the_cations": 0.276, "barriers_ev": {"electrons": null, "holes": 0.833}, "r2scan_gap_at_one_k_point_ev": 2.294, "largest_force_left_ev_angstrom": 0.174, "structure_from_learned_potential": {"lattice_angstrom": [[9.567, 5.524, 0.0], [-9.567, 5.524, 0.0], [0.0, 0.0, 46.573]], "sites_fractional": [["Ga", 0.9902, 0.4947, 0.6027], ["Ga", 0.1627, 0.8277, 0.6017], ["Ga", 0.9936, 0.9951, 0.594], ["Ga", 0.1589, 0.3301, 0.6042], ["Ga", 0.3275, 0.6638, 0.6034], ["Ga", 0.3265, 0.1616, 0.6023], ["Ga", 0.4939, 0.5015, 0.6023], ["Ga", 0.6612, 0.8305, 0.6031], ["Ga", 0.4949, 0.9975, 0.6008], ["Ga", 0.6579, 0.3302, 0.6031], ["Ga", 0.8273, 0.6608, 0.6033], ["Ga", 0.8309, 0.1649, 0.6015], ["N", 0.1604, 0.6605, 0.5886], ["N", 0.3271, 0.9974, 0.5882], ["N", 0.1612, 0.1647, 0.5888], ["N", 0.3249, 0.496, 0.5893], ["N", 0.4943, 0.8292, 0.5886], ["N", 0.4918, 0.3312, 0.5892], ["N", 0.663, 0.6652, 0.5886], ["N", 0.8271, 0.9955, 0.5879], ["N", 0.6626, 0.1661, 0.5885], ["N", 0.825, 0.4948, 0.5886], ["N", 0.9951, 0.8282, 0.5886], ["N", 0.9973, 0.332, 0.5884], ["Ga", 0.1662, 0.6651, 0.5468], ["Ga", 0.3328, 0.9998, 0.5464], ["Ga", 0.1683, 0.169, 0.5459], ["Ga", 0.3323, 0.4999, 0.5471], ["Ga", 0.499, 0.8322, 0.5468], ["Ga", 0.4998, 0.3337, 0.547], ["Ga", 0.6663, 0.6665, 0.5469], ["Ga", 0.8302, 0.9993, 0.5455], ["Ga", 0.6662, 0.1673, 0.5467], ["Ga", 0.8323, 0.4989, 0.5468], ["Ga", 0.9994, 0.8303, 0.5458], ["Ga", 0.0004, 0.3339, 0.5468], ["N", 0.0, 0.5, 0.5329], ["N", 0.1667, 0.8333, 0.5329], ["N", 0.0, 0.0, 0.5329], ["N", 0.1667, 0.3333, 0.5329], ["N", 0.3333, 0.6667, 0.5329], ["N", 0.3333, 0.1667, 0.5329], ["N", 0.5, 0.5, 0.5329], ["N", 0.6667, 0.8333, 0.5329], ["N", 0.5, 0.0, 0.5329], ["N", 0.6667, 0.3333, 0.5329], ["N", 0.8333, 0.6667, 0.5329], ["N", 0.8333, 0.1667, 0.5329], ["Ga", 0.0, 0.5, 0.4909], ["Ga", 0.1667, 0.8333, 0.4909], ["Ga", 0.0, 0.0, 0.4909], ["Ga", 0.1667, 0.3333, 0.4909], ["Ga", 0.3333, 0.6667, 0.4909], ["Ga", 0.3333, 0.1667, 0.4909], ["Ga", 0.5, 0.5, 0.4909], ["Ga", 0.6667, 0.8333, 0.4909], ["Ga", 0.5, 0.0, 0.4909], ["Ga", 0.6667, 0.3333, 0.4909], ["Ga", 0.8333, 0.6667, 0.4909], ["Ga", 0.8333, 0.1667, 0.4909], ["N", 0.1667, 0.6667, 0.4772], ["N", 0.3333, 1.0, 0.4772], ["N", 0.1667, 0.1667, 0.4772], ["N", 0.3333, 0.5, 0.4772], ["N", 0.5, 0.8333, 0.4772], ["N", 0.5, 0.3333, 0.4772], ["N", 0.6667, 0.6667, 0.4772], ["N", 0.8333, 1.0, 0.4772], ["N", 0.6667, 0.1667, 0.4772], ["N", 0.8333, 0.5, 0.4772], ["N", 0.0, 0.8333, 0.4772], ["N", 1.0, 0.3333, 0.4772], ["Ga", 0.1667, 0.6667, 0.4351], ["Ga", 0.3333, 1.0, 0.4351], ["Ga", 0.1667, 0.1667, 0.4351], ["Ga", 0.3333, 0.5, 0.4351], ["Ga", 0.5, 0.8333, 0.4351], ["Ga", 0.5, 0.3333, 0.4351], ["Ga", 0.6667, 0.6667, 0.4351], ["Ga", 0.8333, 1.0, 0.4351], ["Ga", 0.6667, 0.1667, 0.4351], ["Ga", 0.8333, 0.5, 0.4351], ["Ga", 0.0, 0.8333, 0.4351], ["Ga", 1.0, 0.3333, 0.4351], ["N", 0.0, 0.5, 0.4214], ["N", 0.1667, 0.8333, 0.4214], ["N", 0.0, 0.0, 0.4214], ["N", 0.1667, 0.3333, 0.4214], ["N", 0.3333, 0.6667, 0.4214], ["N", 0.3333, 0.1667, 0.4214], ["N", 0.5, 0.5, 0.4214], ["N", 0.6667, 0.8333, 0.4214], ["N", 0.5, 0.0, 0.4214], ["N", 0.6667, 0.3333, 0.4214], ["N", 0.8333, 0.6667, 0.4214], ["N", 0.8333, 0.1667, 0.4214], ["Ga", 0.0, 0.5, 0.3794], ["Ga", 0.1667, 0.8333, 0.3794], ["Ga", 0.0, 0.0, 0.3794], ["Ga", 0.1667, 0.3333, 0.3794], ["Ga", 0.3333, 0.6667, 0.3794], ["Ga", 0.3333, 0.1667, 0.3794], ["Ga", 0.5, 0.5, 0.3794], ["Ga", 0.6667, 0.8333, 0.3794], ["Ga", 0.5, 0.0, 0.3794], ["Ga", 0.6667, 0.3333, 0.3794], ["Ga", 0.8333, 0.6667, 0.3794], ["Ga", 0.8333, 0.1667, 0.3794], ["N", 0.1667, 0.6667, 0.3656], ["N", 0.3333, 1.0, 0.3656], ["N", 0.1667, 0.1667, 0.3656], ["N", 0.3333, 0.5, 0.3656], ["N", 0.5, 0.8333, 0.3656], ["N", 0.5, 0.3333, 0.3656], ["N", 0.6667, 0.6667, 0.3656], ["N", 0.8333, 1.0, 0.3656], ["N", 0.6667, 0.1667, 0.3656], ["N", 0.8333, 0.5, 0.3656], ["N", 0.0, 0.8333, 0.3656], ["N", 1.0, 0.3333, 0.3656], ["H", 0.3333, 1.0, 0.3437], ["H", 0.1667, 0.1667, 0.3437], ["H", 0.3333, 0.5, 0.3437], ["H", 0.5, 0.8333, 0.3437], ["H", 0.6667, 0.6667, 0.3437], ["H", 0.6667, 0.1667, 0.3437], ["H", 0.8333, 0.5, 0.3437], ["H", 0.0, 0.8333, 0.3437], ["H", 1.0, 0.3333, 0.3437], ["Ga", 0.0061, 0.5025, 0.0083], ["Ga", 0.1724, 0.8348, 0.0009], ["Ga", 0.0127, 0.9999, 0.0033], ["Ga", 0.1717, 0.331, 0.9997], ["Ga", 0.3366, 0.6668, 0.9999], ["Ga", 0.3448, 0.17, 0.0008], ["Ga", 0.5043, 0.4997, 0.0003], ["Ga", 0.6706, 0.8329, 0.9979], ["Ga", 0.5065, 0.0019, 0.9962], ["Ga", 0.6711, 0.3376, 0.9978], ["Ga", 0.8411, 0.6699, 0.9994], ["Ga", 0.8393, 0.1702, 0.0011], ["N", 0.1723, 0.6686, 0.0152], ["N", 0.3416, 0.0003, 0.0133], ["N", 0.1756, 0.1693, 0.015], ["N", 0.3365, 0.4994, 0.0137], ["N", 0.5057, 0.8356, 0.0122], ["N", 0.5098, 0.338, 0.0143], ["N", 0.6725, 0.6683, 0.0131], ["N", 0.8397, 0.0008, 0.013], ["N", 0.6703, 0.1696, 0.0125], ["N", 0.8373, 0.5013, 0.0135], ["N", 0.0047, 0.8307, 0.0153], ["N", 0.0069, 0.3352, 0.0144], ["Ga", 0.1695, 0.669, 0.0571], ["Ga", 0.3353, 0.0005, 0.0553], ["Ga", 0.1685, 0.1675, 0.0564], ["Ga", 0.334, 0.5, 0.0555], ["Ga", 0.5015, 0.8347, 0.0548], ["Ga", 0.5013, 0.3342, 0.0559], ["Ga", 0.6672, 0.6673, 0.0552], ["Ga", 0.8332, 0.999, 0.0555], ["Ga", 0.6658, 0.1666, 0.0549], ["Ga", 0.8312, 0.4998, 0.0563], ["Ga", 0.0003, 0.8324, 0.0565], ["Ga", 0.001, 0.3316, 0.0569], ["N", 0.0, 0.5, 0.0695], ["N", 0.1667, 0.8333, 0.0695], ["N", 0.0, 0.0, 0.0695], ["N", 0.1667, 0.3333, 0.0695], ["N", 0.3333, 0.6667, 0.0695], ["N", 0.3333, 0.1667, 0.0695], ["N", 0.5, 0.5, 0.0695], ["N", 0.6667, 0.8333, 0.0695], ["N", 0.5, 0.0, 0.0695], ["N", 0.6667, 0.3333, 0.0695], ["N", 0.8333, 0.6667, 0.0695], ["N", 0.8333, 0.1667, 0.0695], ["Ga", 0.0, 0.5, 0.1115], ["Ga", 0.1667, 0.8333, 0.1115], ["Ga", 0.0, 0.0, 0.1115], ["Ga", 0.1667, 0.3333, 0.1115], ["Ga", 0.3333, 0.6667, 0.1115], ["Ga", 0.3333, 0.1667, 0.1115], ["Ga", 0.5, 0.5, 0.1115], ["Ga", 0.6667, 0.8333, 0.1115], ["Ga", 0.5, 0.0, 0.1115], ["Ga", 0.6667, 0.3333, 0.1115], ["Ga", 0.8333, 0.6667, 0.1115], ["Ga", 0.8333, 0.1667, 0.1115], ["N", 0.1667, 0.6667, 0.1253], ["N", 0.3333, 1.0, 0.1253], ["N", 0.1667, 0.1667, 0.1253], ["N", 0.3333, 0.5, 0.1253], ["N", 0.5, 0.8333, 0.1253], ["N", 0.5, 0.3333, 0.1253], ["N", 0.6667, 0.6667, 0.1253], ["N", 0.8333, 1.0, 0.1253], ["N", 0.6667, 0.1667, 0.1253], ["N", 0.8333, 0.5, 0.1253], ["N", 0.0, 0.8333, 0.1253], ["N", 1.0, 0.3333, 0.1253], ["Ga", 0.1667, 0.6667, 0.1673], ["Ga", 0.3333, 1.0, 0.1673], ["Ga", 0.1667, 0.1667, 0.1673], ["Ga", 0.3333, 0.5, 0.1673], ["Ga", 0.5, 0.8333, 0.1673], ["Ga", 0.5, 0.3333, 0.1673], ["Ga", 0.6667, 0.6667, 0.1673], ["Ga", 0.8333, 1.0, 0.1673], ["Ga", 0.6667, 0.1667, 0.1673], ["Ga", 0.8333, 0.5, 0.1673], ["Ga", 0.0, 0.8333, 0.1673], ["Ga", 1.0, 0.3333, 0.1673], ["N", 0.0, 0.5, 0.181], ["N", 0.1667, 0.8333, 0.181], ["N", 0.0, 0.0, 0.181], ["N", 0.1667, 0.3333, 0.181], ["N", 0.3333, 0.6667, 0.181], ["N", 0.3333, 0.1667, 0.181], ["N", 0.5, 0.5, 0.181], ["N", 0.6667, 0.8333, 0.181], ["N", 0.5, 0.0, 0.181], ["N", 0.6667, 0.3333, 0.181], ["N", 0.8333, 0.6667, 0.181], ["N", 0.8333, 0.1667, 0.181], ["Ga", 0.0, 0.5, 0.2231], ["Ga", 0.1667, 0.8333, 0.2231], ["Ga", 0.0, 0.0, 0.2231], ["Ga", 0.1667, 0.3333, 0.2231], ["Ga", 0.3333, 0.6667, 0.2231], ["Ga", 0.3333, 0.1667, 0.2231], ["Ga", 0.5, 0.5, 0.2231], ["Ga", 0.6667, 0.8333, 0.2231], ["Ga", 0.5, 0.0, 0.2231], ["Ga", 0.6667, 0.3333, 0.2231], ["Ga", 0.8333, 0.6667, 0.2231], ["Ga", 0.8333, 0.1667, 0.2231], ["N", 0.1667, 0.6667, 0.2368], ["N", 0.3333, 1.0, 0.2368], ["N", 0.1667, 0.1667, 0.2368], ["N", 0.3333, 0.5, 0.2368], ["N", 0.5, 0.8333, 0.2368], ["N", 0.5, 0.3333, 0.2368], ["N", 0.6667, 0.6667, 0.2368], ["N", 0.8333, 1.0, 0.2368], ["N", 0.6667, 0.1667, 0.2368], ["N", 0.8333, 0.5, 0.2368], ["N", 0.0, 0.8333, 0.2368], ["N", 1.0, 0.3333, 0.2368], ["H", 0.3333, 1.0, 0.2587], ["H", 0.1667, 0.1667, 0.2587], ["H", 0.3333, 0.5, 0.2587], ["H", 0.5, 0.8333, 0.2587], ["H", 0.6667, 0.6667, 0.2587], ["H", 0.6667, 0.1667, 0.2587], ["H", 0.8333, 0.5, 0.2587], ["H", 0.0, 0.8333, 0.2587], ["H", 1.0, 0.3333, 0.2587], ["O", 0.163, 0.8118, 0.6405], ["Mg", 0.5025, 0.8369, 0.6588], ["O", 0.2387, 0.8228, 0.8075], ["O", 0.4581, 0.7489, 0.905], ["O", 0.3443, 0.3424, 0.6892], ["O", 0.4466, 0.4451, 0.8529], ["Mg", 0.047, 0.7699, 0.7984], ["O", 0.1404, 0.5394, 0.7495], ["O", 0.627, 0.3112, 0.6435], ["O", 0.5673, 0.3048, 0.7174], ["O", 0.1032, 0.9068, 0.7651], ["O", 0.1095, 0.5606, 0.9043], ["O", 0.5063, 0.083, 0.8061], ["La", 0.0989, 0.7102, 0.8619], ["Mg", 0.3102, 0.369, 0.7757], ["Mg", 0.0169, 0.8359, 0.9437], ["O", 0.5067, 0.938, 0.6943], ["O", 0.9483, 0.2493, 0.7845], ["La", 0.6849, 0.4662, 0.7573], ["O", 0.1051, 0.4588, 0.6897], ["O", 0.5064, 0.5092, 0.9605], ["Mg", 0.698, 0.1866, 0.9455], ["O", 0.8526, 0.5214, 0.8667], ["O", 0.6994, 0.8398, 0.9578], ["Mg", 0.9717, 0.3224, 0.6618], ["Mg", 0.191, 0.1568, 0.9454], ["La", 0.9669, 0.0574, 0.7778], ["Mg", 0.8371, 0.4748, 0.8249], ["Mg", 0.3242, 0.0009, 0.782], ["O", 0.5344, 0.2315, 0.8776], ["O", 0.4856, 0.4941, 0.7534], ["La", 0.8752, 0.5319, 0.9169], ["La", 0.0347, 0.3236, 0.8302], ["O", 0.3485, 0.2098, 0.7816], ["La", 0.3185, 0.1819, 0.7306], ["O", 0.1559, 0.743, 0.6977], ["O", 0.3923, 0.0127, 0.7407], ["Mg", 0.9564, 0.4152, 0.7696], ["O", 0.3187, 0.8951, 0.8778], ["La", 0.7913, 0.4824, 0.6773], ["O", 0.7915, 0.2596, 0.908], ["Mg", 0.2957, 0.587, 0.8889], ["O", 0.8534, 0.1751, 0.9618], ["La", 0.354, 0.7781, 0.7289], ["O", 0.6563, 0.0227, 0.8588], ["O", 0.3255, 0.6649, 0.644], ["Mg", 0.3925, 0.5617, 0.8325], ["La", 0.3209, 0.8236, 0.9304], ["O", 0.1616, 0.8188, 0.9622], ["Mg", 0.051, 0.56, 0.7163], ["O", 0.173, 0.32, 0.9601], ["Mg", 0.217, 0.6244, 0.7911], ["Mg", 0.2021, 0.4318, 0.7231], ["O", 0.2555, 0.4628, 0.8027], ["Mg", 0.6693, 0.1558, 0.6554], ["O", 0.9591, 0.7769, 0.8347], ["O", 0.3823, 0.6025, 0.7047], ["O", 0.801, 0.2873, 0.832], ["O", 0.9547, 0.0683, 0.8266], ["La", 0.5006, 0.332, 0.9252], ["Mg", 0.1831, 0.1876, 0.6677], ["O", 0.7469, 0.2978, 0.7652], ["O", 0.5762, 0.7341, 0.8268], ["Mg", 0.3096, 0.4957, 0.6654], ["La", 0.0247, 0.0022, 0.8699], ["O", 0.7778, 0.8547, 0.8696], ["La", 0.9783, 0.8194, 0.7233], ["O", 0.8499, 0.6736, 0.9597], ["O", 0.5252, 0.0115, 0.956], ["O", 0.1485, 0.3179, 0.6443], ["O", 0.9773, 0.4884, 0.6422], ["Mg", 0.3371, 0.5036, 0.9465], ["La", 0.4413, 0.88, 0.8336], ["O", 0.4098, 0.7543, 0.775], ["O", 0.6868, 0.3483, 0.958], ["Mg", 0.3436, 0.0781, 0.8804], ["O", 0.0187, 0.7847, 0.9035], ["La", 0.6371, 0.1437, 0.7264], ["O", 0.4862, 0.5066, 0.6421], ["O", 0.0892, 0.2579, 0.872], ["O", 0.2598, 0.1339, 0.8499], ["O", 0.0059, 0.5574, 0.8007], ["Mg", 0.6648, 0.6697, 0.6572], ["La", 0.3023, 0.9673, 0.6716], ["Mg", 0.6781, 0.6612, 0.9445], ["O", 0.1423, 0.0311, 0.6948], ["O", 0.6786, 0.5622, 0.9091], ["La", 0.0296, 0.3061, 0.9164], ["O", 0.8212, 0.8334, 0.7526], ["La", 0.6057, 0.7407, 0.7776], ["O", 0.6535, 0.824, 0.6423], ["Mg", 0.4672, 0.3347, 0.6573], ["Mg", 0.7489, 0.9414, 0.834], ["O", 0.8326, 0.1632, 0.6399], ["Mg", 0.285, 0.3036, 0.8765], ["Mg", 0.704, 0.2221, 0.8693], ["O", 0.263, 0.1563, 0.9072], ["O", 0.8907, 0.5694, 0.7283], ["O", 0.6774, 0.5995, 0.6947], ["Mg", 0.8728, 0.0147, 0.9531], ["O", 0.2697, 0.6245, 0.8487], ["O", 0.3116, 0.1574, 0.6424], ["Mg", 0.4938, 0.5147, 0.7112], ["O", 0.302, 0.4332, 0.9081], ["O", 0.8158, 0.6489, 0.6421], ["La", 0.703, 0.6252, 0.858], ["O", 0.9237, 0.0554, 0.9133], ["Mg", 0.146, 0.6406, 0.6596], ["La", 0.4725, 0.2665, 0.8264], ["O", 0.1729, 0.2676, 0.745], ["O", 0.3127, 0.6513, 0.9614], ["O", 0.031, 0.9986, 0.9635], ["O", 0.4956, 0.997, 0.6402], ["O", 0.3623, 0.1896, 0.9623], ["O", 0.7161, 0.9777, 0.7923], ["La", 0.675, 0.9297, 0.9016], ["O", 0.7851, 0.2654, 0.6886], ["Mg", 0.7175, 0.1609, 0.7982], ["O", 0.6816, 0.4912, 0.8088]]}, "structure_after_r2scan": {"lattice_angstrom": [[9.567, 5.524, 0.0], [-9.567, 5.524, 0.0], [0.0, 0.0, 46.573]], "sites_fractional": [["Ga", 0.9931, 0.4985, 0.6023], ["Ga", 0.1649, 0.8319, 0.6022], ["Ga", 0.9947, 0.9968, 0.5949], ["Ga", 0.1594, 0.3321, 0.6038], ["Ga", 0.3294, 0.6668, 0.6026], ["Ga", 0.3303, 0.167, 0.6034], ["Ga", 0.4932, 0.499, 0.6034], ["Ga", 0.6612, 0.8311, 0.6037], ["Ga", 0.4965, 0.9981, 0.6017], ["Ga", 0.6601, 0.3309, 0.6032], ["Ga", 0.8272, 0.6631, 0.6035], ["Ga", 0.8313, 0.1665, 0.6021], ["N", 0.162, 0.6646, 0.5883], ["N", 0.3298, 0.0016, 0.5888], ["N", 0.1629, 0.1661, 0.5891], ["N", 0.3267, 0.4974, 0.5893], ["N", 0.4965, 0.8315, 0.5883], ["N", 0.4944, 0.3328, 0.5891], ["N", 0.6614, 0.6647, 0.589], ["N", 0.8278, 0.9969, 0.5883], ["N", 0.6634, 0.1664, 0.5884], ["N", 0.8265, 0.4973, 0.5887], ["N", 0.9959, 0.8298, 0.5887], ["N", 0.9975, 0.3337, 0.5883], ["Ga", 0.1663, 0.6658, 0.5468], ["Ga", 0.3334, 0.0006, 0.547], ["Ga", 0.1685, 0.169, 0.5463], ["Ga", 0.3329, 0.5, 0.5473], ["Ga", 0.4995, 0.8329, 0.5469], ["Ga", 0.5, 0.3339, 0.5473], ["Ga", 0.6658, 0.6663, 0.5474], ["Ga", 0.8302, 0.9994, 0.546], ["Ga", 0.6661, 0.1672, 0.5469], ["Ga", 0.8322, 0.4992, 0.5471], ["Ga", 0.9994, 0.8306, 0.5462], ["Ga", 0.0002, 0.334, 0.5469], ["N", 0.0, 0.5, 0.5329], ["N", 0.1667, 0.8333, 0.5329], ["N", 0.0, 0.0, 0.5329], ["N", 0.1667, 0.3333, 0.5329], ["N", 0.3333, 0.6667, 0.5329], ["N", 0.3333, 0.1667, 0.5329], ["N", 0.5, 0.5, 0.5329], ["N", 0.6667, 0.8333, 0.5329], ["N", 0.5, 0.0, 0.5329], ["N", 0.6667, 0.3333, 0.5329], ["N", 0.8333, 0.6667, 0.5329], ["N", 0.8333, 0.1667, 0.5329], ["Ga", 0.0, 0.5, 0.4909], ["Ga", 0.1667, 0.8333, 0.4909], ["Ga", 0.0, 0.0, 0.4909], ["Ga", 0.1667, 0.3333, 0.4909], ["Ga", 0.3333, 0.6667, 0.4909], ["Ga", 0.3333, 0.1667, 0.4909], ["Ga", 0.5, 0.5, 0.4909], ["Ga", 0.6667, 0.8333, 0.4909], ["Ga", 0.5, 0.0, 0.4909], ["Ga", 0.6667, 0.3333, 0.4909], ["Ga", 0.8333, 0.6667, 0.4909], ["Ga", 0.8333, 0.1667, 0.4909], ["N", 0.1667, 0.6667, 0.4772], ["N", 0.3333, 1.0, 0.4772], ["N", 0.1667, 0.1667, 0.4772], ["N", 0.3333, 0.5, 0.4772], ["N", 0.5, 0.8333, 0.4772], ["N", 0.5, 0.3333, 0.4772], ["N", 0.6667, 0.6667, 0.4772], ["N", 0.8333, 1.0, 0.4772], ["N", 0.6667, 0.1667, 0.4772], ["N", 0.8333, 0.5, 0.4772], ["N", 0.0, 0.8333, 0.4772], ["N", 1.0, 0.3333, 0.4772], ["Ga", 0.1667, 0.6667, 0.4351], ["Ga", 0.3333, 1.0, 0.4351], ["Ga", 0.1667, 0.1667, 0.4351], ["Ga", 0.3333, 0.5, 0.4351], ["Ga", 0.5, 0.8333, 0.4351], ["Ga", 0.5, 0.3333, 0.4351], ["Ga", 0.6667, 0.6667, 0.4351], ["Ga", 0.8333, 1.0, 0.4351], ["Ga", 0.6667, 0.1667, 0.4351], ["Ga", 0.8333, 0.5, 0.4351], ["Ga", 0.0, 0.8333, 0.4351], ["Ga", 1.0, 0.3333, 0.4351], ["N", 0.0, 0.5, 0.4214], ["N", 0.1667, 0.8333, 0.4214], ["N", 0.0, 0.0, 0.4214], ["N", 0.1667, 0.3333, 0.4214], ["N", 0.3333, 0.6667, 0.4214], ["N", 0.3333, 0.1667, 0.4214], ["N", 0.5, 0.5, 0.4214], ["N", 0.6667, 0.8333, 0.4214], ["N", 0.5, 0.0, 0.4214], ["N", 0.6667, 0.3333, 0.4214], ["N", 0.8333, 0.6667, 0.4214], ["N", 0.8333, 0.1667, 0.4214], ["Ga", 0.0, 0.5, 0.3794], ["Ga", 0.1667, 0.8333, 0.3794], ["Ga", 0.0, 0.0, 0.3794], ["Ga", 0.1667, 0.3333, 0.3794], ["Ga", 0.3333, 0.6667, 0.3794], ["Ga", 0.3333, 0.1667, 0.3794], ["Ga", 0.5, 0.5, 0.3794], ["Ga", 0.6667, 0.8333, 0.3794], ["Ga", 0.5, 0.0, 0.3794], ["Ga", 0.6667, 0.3333, 0.3794], ["Ga", 0.8333, 0.6667, 0.3794], ["Ga", 0.8333, 0.1667, 0.3794], ["N", 0.1667, 0.6667, 0.3656], ["N", 0.3333, 1.0, 0.3656], ["N", 0.1667, 0.1667, 0.3656], ["N", 0.3333, 0.5, 0.3656], ["N", 0.5, 0.8333, 0.3656], ["N", 0.5, 0.3333, 0.3656], ["N", 0.6667, 0.6667, 0.3656], ["N", 0.8333, 1.0, 0.3656], ["N", 0.6667, 0.1667, 0.3656], ["N", 0.8333, 0.5, 0.3656], ["N", 0.0, 0.8333, 0.3656], ["N", 1.0, 0.3333, 0.3656], ["H", 0.3333, 1.0, 0.3437], ["H", 0.1667, 0.1667, 0.3437], ["H", 0.3333, 0.5, 0.3437], ["H", 0.5, 0.8333, 0.3437], ["H", 0.6667, 0.6667, 0.3437], ["H", 0.6667, 0.1667, 0.3437], ["H", 0.8333, 0.5, 0.3437], ["H", 0.0, 0.8333, 0.3437], ["H", 1.0, 0.3333, 0.3437], ["Ga", 0.0063, 0.5046, 0.0079], ["Ga", 0.1718, 0.8367, 0.0007], ["Ga", 0.0119, 0.0016, 0.0031], ["Ga", 0.1709, 0.3324, 0.9995], ["Ga", 0.3365, 0.6689, 0.9998], ["Ga", 0.3433, 0.1713, 0.0], ["Ga", 0.5037, 0.5016, 0.0002], ["Ga", 0.6705, 0.835, 0.9978], ["Ga", 0.506, 0.0037, 0.9959], ["Ga", 0.6704, 0.3396, 0.9976], ["Ga", 0.8405, 0.6713, 0.9993], ["Ga", 0.8382, 0.1723, 0.0009], ["N", 0.1723, 0.6707, 0.0152], ["N", 0.3413, 0.0025, 0.0132], ["N", 0.1752, 0.1709, 0.0149], ["N", 0.3358, 0.501, 0.0137], ["N", 0.5058, 0.8377, 0.0122], ["N", 0.5086, 0.3391, 0.0141], ["N", 0.6722, 0.6702, 0.0132], ["N", 0.8394, 0.0029, 0.0131], ["N", 0.6695, 0.1713, 0.0125], ["N", 0.8372, 0.5028, 0.0135], ["N", 0.0043, 0.8325, 0.0152], ["N", 0.0064, 0.3368, 0.0143], ["Ga", 0.1694, 0.6693, 0.0569], ["Ga", 0.3355, 0.001, 0.055], ["Ga", 0.1686, 0.1678, 0.0561], ["Ga", 0.3338, 0.5001, 0.0554], ["Ga", 0.5015, 0.8351, 0.0546], ["Ga", 0.5011, 0.3342, 0.0555], ["Ga", 0.6672, 0.6676, 0.0551], ["Ga", 0.8332, 0.9993, 0.0553], ["Ga", 0.6655, 0.1668, 0.0547], ["Ga", 0.8311, 0.5, 0.0561], ["Ga", 0.0003, 0.8326, 0.0563], ["Ga", 0.001, 0.3319, 0.0566], ["N", 0.0, 0.5, 0.0695], ["N", 0.1667, 0.8333, 0.0695], ["N", 0.0, 0.0, 0.0695], ["N", 0.1667, 0.3333, 0.0695], ["N", 0.3333, 0.6667, 0.0695], ["N", 0.3333, 0.1667, 0.0695], ["N", 0.5, 0.5, 0.0695], ["N", 0.6667, 0.8333, 0.0695], ["N", 0.5, 0.0, 0.0695], ["N", 0.6667, 0.3333, 0.0695], ["N", 0.8333, 0.6667, 0.0695], ["N", 0.8333, 0.1667, 0.0695], ["Ga", 0.0, 0.5, 0.1115], ["Ga", 0.1667, 0.8333, 0.1115], ["Ga", 0.0, 0.0, 0.1115], ["Ga", 0.1667, 0.3333, 0.1115], ["Ga", 0.3333, 0.6667, 0.1115], ["Ga", 0.3333, 0.1667, 0.1115], ["Ga", 0.5, 0.5, 0.1115], ["Ga", 0.6667, 0.8333, 0.1115], ["Ga", 0.5, 0.0, 0.1115], ["Ga", 0.6667, 0.3333, 0.1115], ["Ga", 0.8333, 0.6667, 0.1115], ["Ga", 0.8333, 0.1667, 0.1115], ["N", 0.1667, 0.6667, 0.1253], ["N", 0.3333, 1.0, 0.1253], ["N", 0.1667, 0.1667, 0.1253], ["N", 0.3333, 0.5, 0.1253], ["N", 0.5, 0.8333, 0.1253], ["N", 0.5, 0.3333, 0.1253], ["N", 0.6667, 0.6667, 0.1253], ["N", 0.8333, 1.0, 0.1253], ["N", 0.6667, 0.1667, 0.1253], ["N", 0.8333, 0.5, 0.1253], ["N", 0.0, 0.8333, 0.1253], ["N", 1.0, 0.3333, 0.1253], ["Ga", 0.1667, 0.6667, 0.1673], ["Ga", 0.3333, 1.0, 0.1673], ["Ga", 0.1667, 0.1667, 0.1673], ["Ga", 0.3333, 0.5, 0.1673], ["Ga", 0.5, 0.8333, 0.1673], ["Ga", 0.5, 0.3333, 0.1673], ["Ga", 0.6667, 0.6667, 0.1673], ["Ga", 0.8333, 1.0, 0.1673], ["Ga", 0.6667, 0.1667, 0.1673], ["Ga", 0.8333, 0.5, 0.1673], ["Ga", 0.0, 0.8333, 0.1673], ["Ga", 1.0, 0.3333, 0.1673], ["N", 0.0, 0.5, 0.181], ["N", 0.1667, 0.8333, 0.181], ["N", 0.0, 0.0, 0.181], ["N", 0.1667, 0.3333, 0.181], ["N", 0.3333, 0.6667, 0.181], ["N", 0.3333, 0.1667, 0.181], ["N", 0.5, 0.5, 0.181], ["N", 0.6667, 0.8333, 0.181], ["N", 0.5, 0.0, 0.181], ["N", 0.6667, 0.3333, 0.181], ["N", 0.8333, 0.6667, 0.181], ["N", 0.8333, 0.1667, 0.181], ["Ga", 0.0, 0.5, 0.2231], ["Ga", 0.1667, 0.8333, 0.2231], ["Ga", 0.0, 0.0, 0.2231], ["Ga", 0.1667, 0.3333, 0.2231], ["Ga", 0.3333, 0.6667, 0.2231], ["Ga", 0.3333, 0.1667, 0.2231], ["Ga", 0.5, 0.5, 0.2231], ["Ga", 0.6667, 0.8333, 0.2231], ["Ga", 0.5, 0.0, 0.2231], ["Ga", 0.6667, 0.3333, 0.2231], ["Ga", 0.8333, 0.6667, 0.2231], ["Ga", 0.8333, 0.1667, 0.2231], ["N", 0.1667, 0.6667, 0.2368], ["N", 0.3333, 1.0, 0.2368], ["N", 0.1667, 0.1667, 0.2368], ["N", 0.3333, 0.5, 0.2368], ["N", 0.5, 0.8333, 0.2368], ["N", 0.5, 0.3333, 0.2368], ["N", 0.6667, 0.6667, 0.2368], ["N", 0.8333, 1.0, 0.2368], ["N", 0.6667, 0.1667, 0.2368], ["N", 0.8333, 0.5, 0.2368], ["N", 0.0, 0.8333, 0.2368], ["N", 1.0, 0.3333, 0.2368], ["H", 0.3333, 1.0, 0.2587], ["H", 0.1667, 0.1667, 0.2587], ["H", 0.3333, 0.5, 0.2587], ["H", 0.5, 0.8333, 0.2587], ["H", 0.6667, 0.6667, 0.2587], ["H", 0.6667, 0.1667, 0.2587], ["H", 0.8333, 0.5, 0.2587], ["H", 0.0, 0.8333, 0.2587], ["H", 1.0, 0.3333, 0.2587], ["O", 0.1696, 0.8258, 0.641], ["Mg", 0.5031, 0.8264, 0.6627], ["O", 0.2369, 0.8294, 0.807], ["O", 0.4584, 0.7584, 0.9037], ["O", 0.3168, 0.3636, 0.6941], ["O", 0.4476, 0.4551, 0.8523], ["Mg", 0.048, 0.7872, 0.7981], ["O", 0.1423, 0.5357, 0.7481], ["O", 0.6371, 0.3148, 0.643], ["O", 0.5115, 0.2487, 0.6994], ["O", 0.108, 0.9287, 0.7648], ["O", 0.1109, 0.5685, 0.9052], ["O", 0.5061, 0.0896, 0.8068], ["La", 0.0981, 0.7181, 0.8613], ["Mg", 0.3045, 0.3751, 0.7757], ["Mg", 0.0147, 0.8388, 0.9436], ["O", 0.5277, 0.9651, 0.6943], ["O", 0.9296, 0.2552, 0.7825], ["La", 0.6997, 0.5115, 0.7577], ["O", 0.1217, 0.4738, 0.6884], ["O", 0.505, 0.5146, 0.9607], ["Mg", 0.696, 0.1915, 0.945], ["O", 0.851, 0.5318, 0.8654], ["O", 0.7, 0.8439, 0.958], ["Mg", 0.9784, 0.3317, 0.6614], ["Mg", 0.1856, 0.1589, 0.9443], ["La", 0.9589, 0.0643, 0.7772], ["Mg", 0.8348, 0.4888, 0.8234], ["Mg", 0.329, 0.0084, 0.7824], ["O", 0.5359, 0.2421, 0.8787], ["O", 0.475, 0.5005, 0.7518], ["La", 0.8723, 0.5379, 0.9158], ["La", 0.0286, 0.3331, 0.8287], ["O", 0.3571, 0.2254, 0.7816], ["La", 0.3101, 0.1825, 0.7317], ["O", 0.1682, 0.7555, 0.698], ["O", 0.3918, 0.0165, 0.7412], ["Mg", 0.9472, 0.4262, 0.7671], ["O", 0.3152, 0.9038, 0.878], ["La", 0.8021, 0.4904, 0.6752], ["O", 0.7921, 0.2639, 0.9076], ["Mg", 0.2943, 0.5919, 0.8888], ["O", 0.8501, 0.178, 0.9616], ["La", 0.3672, 0.7907, 0.7273], ["O", 0.6566, 0.0344, 0.8587], ["O", 0.3251, 0.6688, 0.6423], ["Mg", 0.3857, 0.5674, 0.8327], ["La", 0.3168, 0.8257, 0.9297], ["O", 0.1604, 0.8228, 0.9622], ["Mg", 0.0623, 0.5695, 0.7152], ["O", 0.1706, 0.3233, 0.96], ["Mg", 0.2132, 0.6326, 0.7893], ["Mg", 0.1816, 0.4049, 0.722], ["O", 0.2505, 0.4705, 0.8024], ["Mg", 0.671, 0.1535, 0.658], ["O", 0.9668, 0.7978, 0.8349], ["O", 0.4378, 0.668, 0.6948], ["O", 0.7937, 0.2997, 0.8308], ["O", 0.953, 0.0824, 0.8255], ["La", 0.4958, 0.3379, 0.9245], ["Mg", 0.1875, 0.2003, 0.6679], ["O", 0.7331, 0.322, 0.7642], ["O", 0.568, 0.7444, 0.828], ["Mg", 0.3094, 0.5047, 0.6644], ["La", 0.0267, 0.012, 0.8685], ["O", 0.7782, 0.8669, 0.869], ["La", 0.9922, 0.8292, 0.7233], ["O", 0.848, 0.6762, 0.9598], ["O", 0.5234, 0.0141, 0.9558], ["O", 0.1482, 0.3228, 0.6436], ["O", 0.9858, 0.4993, 0.6418], ["Mg", 0.3349, 0.5069, 0.9466], ["La", 0.4387, 0.8867, 0.8346], ["O", 0.4061, 0.7592, 0.7737], ["O", 0.6839, 0.3517, 0.9578], ["Mg", 0.3444, 0.0887, 0.8796], ["O", 0.0156, 0.7862, 0.9038], ["La", 0.632, 0.1612, 0.725], ["O", 0.4816, 0.4969, 0.6432], ["O", 0.09, 0.2721, 0.8705], ["O", 0.2652, 0.1466, 0.8485], ["O", 0.9998, 0.5706, 0.7981], ["Mg", 0.6558, 0.664, 0.6584], ["La", 0.3189, 0.9874, 0.6717], ["Mg", 0.6768, 0.6655, 0.9443], ["O", 0.1432, 0.0409, 0.6951], ["O", 0.6751, 0.5693, 0.9088], ["La", 0.029, 0.3119, 0.9156], ["O", 0.8098, 0.7921, 0.7545], ["La", 0.5988, 0.7444, 0.7794], ["O", 0.6537, 0.8224, 0.6427], ["Mg", 0.4815, 0.3376, 0.6636], ["Mg", 0.7475, 0.9539, 0.8337], ["O", 0.8359, 0.1699, 0.6405], ["Mg", 0.285, 0.3126, 0.8753], ["Mg", 0.704, 0.232, 0.8689], ["O", 0.2583, 0.162, 0.906], ["O", 0.9013, 0.5795, 0.7271], ["O", 0.6607, 0.5712, 0.6946], ["Mg", 0.8722, 0.0192, 0.9527], ["O", 0.2618, 0.6282, 0.8489], ["O", 0.3195, 0.1734, 0.6435], ["Mg", 0.4866, 0.5359, 0.7107], ["O", 0.3052, 0.4397, 0.908], ["O", 0.8151, 0.657, 0.6423], ["La", 0.7001, 0.636, 0.8583], ["O", 0.9295, 0.0637, 0.9133], ["Mg", 0.1554, 0.6554, 0.6588], ["La", 0.4786, 0.2795, 0.8255], ["O", 0.1528, 0.2548, 0.7481], ["O", 0.3125, 0.6555, 0.9614], ["O", 0.029, 0.0014, 0.9635], ["O", 0.4994, 0.9949, 0.6408], ["O", 0.3563, 0.1911, 0.9617], ["O", 0.7136, 0.983, 0.7911], ["La", 0.6761, 0.9414, 0.9013], ["O", 0.8022, 0.2811, 0.6897], ["Mg", 0.715, 0.1733, 0.7967], ["O", 0.684, 0.5176, 0.8078]]}, "definitions": "The barrier for holes is the channel's valence edge less the insulator's, and that for electrons is the insulator's conduction edge less the channel's. By our own rule, the glass's valence edge passes over one filled level for every 20 anions, which in oxides usually puts it 0.2 to 0.7 eV under the highest, and with nitrogen can put it further. Its conduction edge passes over up to as many empty levels that are spread over fewer than ten atoms.", "run_times": ["r²SCAN and HSE06 on the channel's crystal (4 atoms): 11 s on 16 vCPUs (Intel Xeon).", "melt, quench and vibrations of the glass with PET-MAD, 6 runs (110 atoms): 2,169 to 2,348 s each on 4 vCPUs (AMD EPYC).", "r²SCAN relaxation of the glass in the DFT code, 6 runs (110 atoms): 108 to 551 s each on 16 vCPUs (AMD EPYC).", "levels of the glass in the DFT code, once with HSE06 and twice with dielectric-dependent PBE0, 6 runs (110 atoms): 311 to 497 s each on 16 vCPUs (AMD EPYC).", "melt and quench of the insulator on the channel with PET-MAD, 10 runs (287 atoms): 1,175 to 1,809 s each on 16 vCPUs (AMD EPYC).", "r²SCAN relaxation of the stack in the DFT code, 10 runs (377 atoms): 331 to 1,487 s each on 16 vCPUs (AMD EPYC, Intel Xeon)."]}